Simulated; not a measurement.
{"formula": "Hf4VSn3", "space_group": "I4/mcm", "property": "plasma frequency and Fermi velocity", "method": {"name": "r²SCAN", "program": "The DFT code and BoltzTraP2 26.3.1", "known_error": "In our tests on 28 metals, its plasma frequencies missed the measured ones by 13% in the median and were mostly too high, most of all in the magnets Fe and FeSn, at 1.7 and 2.6 times the measured."}, "notes": ["BoltzTraP2 interpolated the bands from 9063 irreducible k-points. The sums over the Fermi surface are at 300 K, without spin–orbit coupling. The plasma frequency is Drude's, unscreened. All electrons are taken to have one mean free path λ, which isn't calculated. Correlations that make electrons heavier are left out.", "These are the figures of the magnetic order that is given, and can change much with that order.", "The remaining notes are on the crystal's structure and ground state.", "r²SCAN can give a metal moments that are too large, or that the real one lacks, and can choose the wrong order."], "structure": {"cell": {"a": 10.99, "c": 5.514}, "sites": [["Hf", "16k", 0.0803, 0.2237, 0], ["V", "4b", 0, 0.5, 0.25], ["Sn", "4a", 0, 0, 0.25], ["Sn", "8h", 0.1575, 0.6575, 0]], "relaxed_in": "r²SCAN", "starting_structure": "a calculated one from the Alexandria database"}, "values": {"plasma_frequency_eV": 1.72, "rms_fermi_velocity_1e5_m_per_s": 2.11, "resistivity_times_mean_free_path_1e-16_ohm_m2": 39.1, "lowest_plasma_frequency_eV": 1.19, "highest_plasma_frequency_eV": 2.46, "resistivity_times_mean_free_path_along_best_axis_1e-16_ohm_m2": 22.5, "resistivity_times_mean_free_path_along_worst_axis_1e-16_ohm_m2": 62.2}, "ground_state": {"method": "r²SCAN", "program": "dft", "energy_above_hull_meV_per_atom": 56, "magnetic_order": "antiferromagnetic"}, "notes_on_the_results": {"notes": ["The plasma frequency is 1.19 eV in the ab plane and 2.46 along c, with a root mean square of 1.72. On their own k-mesh, these sums have 0.53 states per eV and atom at the Fermi level.", "The resistivity times λ is 62.2 × 10⁻¹⁶ Ω m² in the ab plane and 22.5 along c, with a harmonic mean of 39.1."]}, "run_times": {"this_property": ["r²SCAN single point with band energies, 31 runs (16 atoms, 320 k-points, spin-polarised): from 83 s (bands at 78 k-points) to 15 min (bands at 655 k-points) on 16 vCPUs (Intel Xeon), summing to 4.2 h.", "BoltzTraP2, band interpolation and Boltzmann transport, 5 runs (16 atoms, 16 bands): from 4 s (42 irreducible k-points) to 16 s (1,170 irreducible k-points) on 4 vCPUs (Intel Xeon), summing to 37 s.", "BoltzTraP2, band interpolation and Boltzmann transport, 2 runs (16 atoms, 16 bands): 50 s (3,272 irreducible k-points) and 6.8 min (9,063 irreducible k-points) on 32 vCPUs (AMD EPYC).", "Together these used 71 vCPU-hours."]}}